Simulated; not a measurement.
{"formula": "Bi2ZnF8", "space_group": "C2/m", "property": "Seebeck coefficient against doping and temperature", "of": {"carriers": "electrons"}, "method": {"name": "Boltzmann equation at a constant relaxation time, on HSE06's bands with spin–orbit coupling, as our own script fitted them to its levels and r²SCAN's", "program": "The DFT code and BoltzTraP2 26.3.1", "known_error": "In our only tests with gaps over 1 eV in r²SCAN, on three oxides and TiCoSb, whose gaps reach 2.2 eV, it fell short of all 14 measured coefficients, typically by a third."}, "notes": ["BoltzTraP2 interpolated the bands from 407 k-points that symmetry leaves distinct, and misses further points near the edges by about 3 meV.", "Each mass is that of one parabolic band with as many electrons and the same conductivity or Seebeck coefficient.", "The values without an axis are for grains of all orientations side by side. In so low a symmetry the axes are the conductivity's principal ones, which are found anew at each doping and temperature.", "While one sign of carrier conducts, the coefficient depends on how the relaxation time changes with energy, and not on its length. The second set of values has scattering in proportion to the density of states, which in doped crystals missed measurements by more, nearly always falling short, and sometimes had the wrong sign.", "Doping only moves the Fermi level in the static crystal's bands, which is crude at 10²¹ per cm³. Phonon drag and polarons are left out, and whether the crystal can be so doped or so heated isn't calculated.", "The remaining notes are on the crystal's structure and ground state.", "Without spin–orbit coupling, the gap in r²SCAN of a compound of Pb, Bi or Po can be far wider than the real one, as it is in PbTe and Bi₂Te₃.", "With spin–orbit coupling a gap in r²SCAN is usually too narrow, so it needn't be nearer the real one than the gap without."], "caution": "Some of these results are doubtful; see the notes after them.", "values": {"net_doping_per_cm3": [1e+18, 1e+19, 1e+20, 1e+21], "seebeck_coefficient_microvolt_per_K": {"300 K": [-663, -465, -267, -85], "600 K": [-731, -532, -335, -144], "900 K": [-773, -575, -377, -184]}, "seebeck_coefficient_with_scattering_by_density_of_states_microvolt_per_K": {"300 K": [-639, -441, -244, -58], "600 K": [-702, -503, -305, -114], "900 K": [-742, -544, -346, -153]}, "seebeck_coefficient_by_axis_microvolt_per_K": {"best conducting": {"300 K": [-670, -472, -274, -95], "600 K": [-744, -546, -348, -160], "900 K": [-788, -590, -392, -199]}, "second": {"300 K": [-663, -464, -265, -70], "600 K": [-711, -513, -314, -113], "900 K": [-741, -542, -343, -144]}, "third": {"300 K": [-646, -448, -252, -72], "600 K": [-710, -512, -314, -121], "900 K": [-755, -557, -359, -168]}}, "conductivity_over_relaxation_time_1e18_per_ohm_m_s": {"300 K": [0.012, 0.12, 1.2, 11], "600 K": [0.011, 0.11, 1.1, 9.6], "900 K": [0.0094, 0.093, 0.93, 8.6]}, "conductivity_over_relaxation_time_by_axis_1e18_per_ohm_m_s": {"best conducting": {"300 K": [0.02, 0.2, 2.0, 19], "600 K": [0.019, 0.19, 1.9, 18], "900 K": [0.018, 0.18, 1.8, 17]}, "second": {"300 K": [0.0088, 0.088, 0.88, 7.5], "600 K": [0.0071, 0.071, 0.7, 5.8], "900 K": [0.0055, 0.055, 0.54, 4.6]}, "third": {"300 K": [0.0078, 0.078, 0.75, 6.0], "600 K": [0.0059, 0.059, 0.58, 4.8], "900 K": [0.0047, 0.047, 0.46, 4.0]}}, "fermi_level_above_the_conduction_band_bottom_eV": {"300 K": [-0.14, -0.08, -0.02, 0.08], "600 K": [-0.33, -0.21, -0.09, 0.06], "900 K": [-0.54, -0.36, -0.18, 0.02]}, "conductivity_mass_in_electron_masses": {"300 K": [2.3, 2.3, 2.3, 2.6], "600 K": [2.6, 2.6, 2.7, 2.9], "900 K": [3.0, 3.0, 3.0, 3.3]}, "seebeck_mass_in_electron_masses": {"300 K": [3.7, 3.7, 3.6, 3.0], "600 K": [3.1, 3.1, 3.1, 2.9], "900 K": [2.9, 2.9, 2.9, 2.8]}, "highest_power_factor_over_relaxation_time_1e10_W_per_m_K2_s": {"300 K": 11, "600 K": 21, "900 K": 29}, "doping_at_that_power_factor_per_cm3": {"300 K": 3e+20, "600 K": 7e+20, "900 K": 1e+21}, "seebeck_coefficient_at_that_power_factor_microvolt_per_K": {"300 K": -168, "600 K": -171, "900 K": -184}, "gap_of_these_bands_eV": 5.3}, "structure": {"cell": {"a": 9.821, "b": 7.3, "c": 4.714, "beta": 109.96}, "sites": [["Bi", "4i", 0.3223, 0, 0.6485], ["Zn", "2a", 0, 0, 0], ["F", "4i", 0.1286, 0, 0.7573], ["F", "4i", 0.4107, 0, 0.1607], ["F", "8j", 0.1421, 0.1887, 0.2618]], "relaxed_in": "r²SCAN", "starting_structure": "a calculated one from the Alexandria database"}, "ground_state": {"method": "r²SCAN", "program": "dft", "energy_above_hull_meV_per_atom": 25, "magnetic_order": "none"}, "notes_on_the_results": {"notes": ["The bands are r²SCAN's, corrected by a fit to HSE06's own levels at 58 k-points. Near the edges the fit misses a point that is left out of it by about 19 meV, on average.", "The bands have a gap of 5.30 eV, against a gap of 4.33 eV in r²SCAN with spin–orbit coupling.", "Within 0.3 eV of their bottom, the conduction bands have minima at a point near k = (0.04, 0.24, −0.46) (2 valleys) and at the zone-boundary point k = (0, 0, 0.5) (one valley, 0.16 eV higher). Here k is in the reciprocal axes of the conventional cell. Near the valence band's top the fit misses one of HSE06's own levels by 51 meV. Valleys with a barrier of under 15 meV between them count as one.", "The highest power factor is sought among the dopings of 10¹⁷ to 10²¹ per cm³ that give the coefficient the carriers' own sign, and leave the Fermi level within 0.5 eV of the gap. At 900 K it is still rising at one of those limits."]}, "run_times": {"this_property": ["r²SCAN+SOC single point with band energies, 8 runs (11 atoms, 60 k-points): from 7 s (bands at 13 k-points) to 23 s (bands at 65 k-points) on 16 vCPUs, summing to 1.8 min.", "Gaussian-process model of a hybrid's correction to the bands, 4 runs: 1 to 2 s each on 4 vCPUs (AMD EPYC), summing to 7 s.", "HSE06+SOC single point with band energies, 3 runs (11 atoms, 30 k-points, light settings): from 40 s (bands at 14 k-points) to 1.9 min (bands at 18 k-points) on 16 vCPUs, summing to 3.3 min.", "BoltzTraP2, band interpolation and Boltzmann transport (11 atoms, 4 bands, 407 irreducible k-points): 26 s on 4 vCPUs (AMD EPYC).", "BoltzTraP2, band interpolation and search for valleys (11 atoms, 4 bands, 407 irreducible k-points): 23 s on 4 vCPUs (AMD EPYC).", "Together these used 85 vCPU-minutes."]}}